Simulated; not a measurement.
{"formula": "Li4GeS4", "space_group": "Pnma", "property": "the gap and the moments in a hybrid functional", "method": {"name": "a hybrid functional, starting from the crystal as relaxed in r²SCAN", "program": "dft", "settings": {"hybrid": "r2SCANh"}, "run_in": "r²SCANh", "as_run": ["The DFT code calculated the crystal as relaxed in r²SCAN, with no atom moved, in r²SCANh, which has 10% exact exchange at every range, with the rest of exchange and correlation from r²SCAN."], "in_general": "Bands and any moments are made self-consistent in the hybrid from the ground state's magnetic order, with atoms held and without spin–orbit coupling. The less a crystal screens, the more exact exchange it needs. In our tests against 125 nonmagnetic solids' measured gaps, HSE06 was mostly nearer where PBE0 gave under 5 eV, which averaged 0.5 too wide. PBE0 was nearer above. Beyond 6.5 eV both fell short. The DFT code gives the levels and the moments, and our own scripts find the band edges among them."}, "notes": ["The DFT code calculated the crystal as relaxed in r²SCAN, with no atom moved, in r²SCANh, which has 10% exact exchange at every range, with the rest of exchange and correlation from r²SCAN."], "structure": {"cell": {"a": 14.056, "b": 7.744, "c": 6.172}, "sites": [["Li", "4a", 0, 0, 0], ["Li", "4c", 0.0874, 0.25, 0.3724], ["Li", "8d", 0.1778, 0.5012, 0.8135], ["Ge", "4c", 0.4112, 0.25, 0.851], ["S", "4c", 0.0621, 0.25, 0.7684], ["S", "4c", 0.414, 0.25, 0.2091], ["S", "8d", 0.1563, 0.5141, 0.2186]], "relaxed_in": "r²SCAN", "starting_structure": "a measured one from the Crystallography Open Database"}, "values": {"band_gap_by_r²SCANh_in_eV": 3.6}, "notes_on_the_results": {"notes": ["Band gap (r²SCANh): 3.60 eV, indirect, from Γ to a point near k = (0, 0, 0.33). The least direct gap is 3.67 eV, at Γ. r²SCAN's own gap is 2.97 eV, and its least direct gap is 3.04 eV. Here k is in the reciprocal axes of the conventional cell."]}, "run_times": {"this_calculation": ["r²SCANh single point with band energies (36 atoms, 18 k-points, bands at 7 k-points): 26 s on 32 vCPUs (AMD EPYC)."]}}